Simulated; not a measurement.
{"series": "Reduction of V(IV) with n × chloride, at a net charge of +2 − n, to V(III), with no proton", "what_changes": "the number of ligands, n", "about": "These values are gathered from the members' own records, and the series may have further members that aren't given here. A pair of members is compared in the methods that have both. The methods disagree on it if two put it in opposite orders, each by more than any stated margin, and it's otherwise too close to tell if one is within that margin. Signs are counted likewise. A percentage is null where the mean size is within the margin. Agreement between methods doesn't show that they're right.", "quantities": [{"quantity": "standard potential against the hydrogen electrode, in V, with 12 outer waters", "methods_and_checks": ["Single points in def2-TZVPD and SMD water, with any CCSD(T) in a local approximation (DLPNO) and near its basis limit, on B3LYP-D4's structures and vibrations of the lowest forms that a learned potential proposed, at 25 °C. Any CCSD(T) has ωB97M-V's outer waters. All methods share their arrangements, which scatter by about 6 kJ/mol a solute, so small differences between members may be chance. Against 76 potentials that were measured, or follow from measured constants, ωB97M-V's values with 12 outer waters were 0.20 V off on average (34% of their mean size), with a mean error of +0.12. The other methods' average misses were: PBE0-D3(BJ) 0.19, r²SCAN-D4 0.31, CCSD(T) 0.08 (on 12). Between like-charged cases that differ only in the ion or the ligand, the 104 changes were off by 35% of their measured mean size, and 96% of the 83 of 0.2 V or more had the right sign. Within one oxidation state, the 46 changes were off by 14% of their measured mean size, and 100% of the 35 of 0.2 V or more had the right sign. The check of ωB97M-V, whose marks were 0.3 V, 50% and 85%, was passed."], "members": [{"member": "n = 1", "note": "[VOCl(H₂O)₄]⁺ + e⁻ ⇌ [VCl(OH)₂(H₂O)₃].", "ωB97M-V": 0.41, "PBE0-D3(BJ)": 0.36, "r²SCAN-D4": -0.01}, {"member": "n = 2", "note": "[VOCl₂(H₂O)₃] + e⁻ ⇌ [VCl₂(OH)₂(H₂O)₂]⁻.", "ωB97M-V": 0.32, "PBE0-D3(BJ)": 0.29, "r²SCAN-D4": -0.11}], "agreement": {"margin": 0.05, "all methods": {"on_each_member's_sign": {"agree": 0, "disagree": 1, "too_close_to_tell": 1}, "on_each_pair's_order": {"agree": 1, "disagree": 0}}, "PBE0-D3(BJ) against ωB97M-V": {"on_each_member's_sign": {"agree": 2, "disagree": 0}, "on_each_pair's_order": {"agree": 1, "disagree": 0}, "mean_difference": -0.04, "mean_absolute_difference_as_percent_of_the_mean_size": 11.0, "mean_absolute_difference_in_changes_between_members_as_percent_of_their_mean_size": 22.2}, "r²SCAN-D4 against ωB97M-V": {"on_each_member's_sign": {"agree": 0, "disagree": 1, "too_close_to_tell": 1}, "on_each_pair's_order": {"agree": 1, "disagree": 0}, "mean_difference": -0.425, "mean_absolute_difference_as_percent_of_the_mean_size": 116.4, "mean_absolute_difference_in_changes_between_members_as_percent_of_their_mean_size": 11.1}}}, {"quantity": "standard potential against the hydrogen electrode, in V, with no outer waters", "methods_and_checks": ["Single points in def2-TZVPD and SMD water, with any CCSD(T) in a local approximation (DLPNO) and near its basis limit, on B3LYP-D4's structures and vibrations of the lowest forms that a learned potential proposed, at 25 °C. Each species' form was chosen by ωB97M-V, allowing for outer waters, and so needn't be its lowest without them, or in another method. Against 76 potentials that were measured, or follow from measured constants, ωB97M-V's values with no outer waters were 0.47 V off on average (83% of their mean size), with a mean error of +0.43. The other methods' average misses were: PBE0-D3(BJ) 0.36, r²SCAN-D4 0.27, LC-ωPBE-D3(BJ) 0.44, CCSD(T) 0.29 (on 12). Between like-charged cases that differ only in the ion or the ligand, the 104 changes were off by 29% of their measured mean size, and 99% of the 83 of 0.2 V or more had the right sign. Within one oxidation state, the 46 changes were off by 18% of their measured mean size, and 100% of the 35 of 0.2 V or more had the right sign. The check of ωB97M-V, whose marks were 0.3 V, 50% and 85%, was missed."], "members": [{"member": "n = 1", "note": "[VOCl(H₂O)₄]⁺ + e⁻ ⇌ [VCl(OH)₂(H₂O)₃].", "ωB97M-V": 0.5, "PBE0-D3(BJ)": 0.27, "r²SCAN-D4": -0.07, "LC-ωPBE-D3(BJ)": 0.31}, {"member": "n = 2", "note": "[VOCl₂(H₂O)₃] + e⁻ ⇌ [VCl₂(OH)₂(H₂O)₂]⁻.", "ωB97M-V": 0.23, "PBE0-D3(BJ)": -0.04, "r²SCAN-D4": -0.38, "LC-ωPBE-D3(BJ)": 0.02}], "agreement": {"margin": 0.05, "all methods": {"on_each_member's_sign": {"agree": 0, "disagree": 2}, "on_each_pair's_order": {"agree": 1, "disagree": 0}}, "PBE0-D3(BJ) against ωB97M-V": {"on_each_member's_sign": {"agree": 1, "disagree": 0, "too_close_to_tell": 1}, "on_each_pair's_order": {"agree": 1, "disagree": 0}, "mean_difference": -0.25, "mean_absolute_difference_as_percent_of_the_mean_size": 68.5, "mean_absolute_difference_in_changes_between_members_as_percent_of_their_mean_size": 14.8}, "r²SCAN-D4 against ωB97M-V": {"on_each_member's_sign": {"agree": 0, "disagree": 2}, "on_each_pair's_order": {"agree": 1, "disagree": 0}, "mean_difference": -0.59, "mean_absolute_difference_as_percent_of_the_mean_size": 161.6, "mean_absolute_difference_in_changes_between_members_as_percent_of_their_mean_size": 14.8}, "LC-ωPBE-D3(BJ) against ωB97M-V": {"on_each_member's_sign": {"agree": 1, "disagree": 0, "too_close_to_tell": 1}, "on_each_pair's_order": {"agree": 1, "disagree": 0}, "mean_difference": -0.2, "mean_absolute_difference_as_percent_of_the_mean_size": 54.8, "mean_absolute_difference_in_changes_between_members_as_percent_of_their_mean_size": 7.4}}}]}